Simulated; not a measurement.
{"formula": "K2UTeO7", "space_group": "P2_1/c", "property": "refractive index and optical absorption", "method": {"name": "r²SCAN by independent particles, moved to HSE06's gap, without excitons, local fields, phonons or spin–orbit coupling", "program": "dft", "known_error": "In our tests on 54 crystals with direct gaps over 1.2 eV, it missed the refractive index measured below the gap by 3% on average, while Abbe numbers were about a quarter too high, and absorption near the edge was often only half the measured."}, "notes": ["The onsets share the error of HSE06's gap.", "Coordinates of k are in the reciprocal axes of the conventional cell.", "The remaining notes are on the crystal's structure and ground state.", "The measured crystal that matches it was made under high pressure, and may be only metastable at normal pressure.", "Where empty 5f levels set the gap, that in r²SCAN can be far narrower than a hybrid functional's, and we haven't tested it against measurement.", "With spin–orbit coupling a gap in r²SCAN is usually too narrow, so it needn't be nearer the real one than the gap without."], "caution": "Some of these results are doubtful; see the notes after them.", "values": {"refractive_index_at_long_wavelengths": 1.82, "electronic_permittivity": 3.31, "refractive_index_at_589_nm": 1.86, "refractive_index_at_589_nm_by_polarisation": {"nearly perpendicular to the ab plane": 1.83, "along b": 1.86, "at 10° from a": 1.87}, "birefringence_at_long_wavelengths": 0.042, "birefringence_at_589_nm": 0.037, "abbe_number": 32, "onset_of_direct_absorption_at_1_per_μm_eV": 4.21, "onset_above_band_gap_eV": 0.32, "onset_of_direct_absorption_at_10_per_μm_eV": 4.56, "direct_absorption_at_589_nm_per_μm": 0, "efficiency_of_an_ideal_solar_cell_0.5_μm_thick_by_direct_absorption_percent": 0.0}, "structure": {"cell": {"a": 7.936, "b": 10.218, "c": 11.135, "beta": 129.89}, "sites": [["K", "4e", 0.2269, 0.1727, 0.4863], ["K", "4e", 0.2582, 0.0213, 0.2179], ["U", "4e", 0.2273, 0.7272, 0.9938], ["Te", "4e", 0.3176, 0.014, 0.8222], ["O", "4e", 0.0551, 0.6812, 0.5228], ["O", "4e", 0.0685, 0.124, 0.7062], ["O", "4e", 0.1475, 0.618, 0.3223], ["O", "4e", 0.2836, 0.5656, 0.1538], ["O", "4e", 0.4022, 0.632, 0.9704], ["O", "4e", 0.4078, 0.0858, 0.0226], ["O", "4e", 0.4896, 0.148, 0.8225]], "relaxed_in": "r²SCAN", "starting_structure": "a measured one from the Crystallography Open Database"}, "ground_state": {"method": "r²SCAN", "program": "dft", "energy_above_hull_meV_per_atom": 0, "magnetic_order": "none"}, "notes_on_the_results": {"notes": ["Every transition is moved up by 1.62 eV, which makes the least direct gap 3.93 eV, as in HSE06. The band gap in HSE06 is 3.89 eV, and without phonons nothing is absorbed between the two.", "The transition across r²SCAN's least direct gap, at a point near k = (0.24, 0, −0.26), is forbidden or nearly so: its Kane energy 2|p|²/m is under 0.01 eV. No transition at that point up to 3.0 eV higher has a mean Kane energy of 1 eV.", "The polarisations' onsets lie close together: their spread, from where one reaches 1 per μm to where all do, is 0.04 eV.", "Up to 11 eV, the mean ε₂, smoothed by 0.1 eV, has a peak of 2.1 at 7.8 eV.", "With an empty 5f shell, the real absorption can begin far under HSE06's gap. UO₃'s begins about 1 eV under it (Wei et al., Chem. Sci. 16, 6744, 2025), and uranyl salts absorb from 2.5 eV (Skrodzki et al., Sci. Rep. 8, 11629, 2018), though our HSE06 gives UO₂F₂ a gap of 5.0 eV. If p, d or f levels of uranium and Te form a band edge, spin–orbit coupling mixes them, which can brighten a weak or forbidden transition, though not one that parity forbids. r²SCAN misplaces the f levels of uranium, so the transitions from or to them are unreliable.", "Spin–orbit coupling, which is left out, narrows the least direct gap by 0.19 eV, and may move the onsets by as much.", "A uranyl group also absorbs light from about 2.5 eV (Skrodzki et al., 2018, Sci. Rep. 8, 11629), by an excitation within the group, which a band gap leaves out.", "The remaining notes are on the crystal's structure and ground state.", "The ground state's band edges weren't searched for again with spin–orbit coupling, so its gap with that may be too wide."]}, "run_times": {"this_property": ["HSE06 single point with band energies (44 atoms, 16 k-points, bands at 5 k-points): 5.9 min on 32 vCPUs (AMD EPYC).", "r²SCAN single point with independent-particle optics (44 atoms, 36 k-points, 370 bands, k·p interpolation between the k-points): 64 s on 16 vCPUs (AMD EPYC).", "r²SCAN single point with independent-particle optics (44 atoms, 36 k-points, 1 k-point for the optics, 113 empty bands): 31 s on 16 vCPUs (AMD EPYC).", "Together these used 3.6 vCPU-hours."]}}